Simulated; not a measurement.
{"formula": "MgHfN2", "space_group": "I4_1/amd", "property": "point defect", "of": {"defect": "C on N's site"}, "method": {"name": "HSE06 supercell at one k-point, with the atoms held where r²SCAN left them after a search in PBEsol, and corrected for its size", "program": "VASP 6.6.1, with our DFT code for the band gap and the permittivities, and pydefect 0.10.1 for the correction", "known_error": "Only two deep acceptors' levels were checked, which were 0.06 and 0.13 eV deeper than measured."}, "notes": ["Charges from +3 to −1 were calculated, in a supercell of 80 atoms whose images lie 9.9 Å apart. There, at one mean-value k-point, away from Γ, VASP relaxed 14 defect structures with PBEsol, and then, with r²SCAN, the best at each charge that the defect held. A relaxation stops, often at its first step in the second functional, once it is predicted to gain under 4 meV more in the first or 8 meV in the second, and that gain is counted. One that runs out of steps may have up to 50 meV left. The size correction (after Kumagai and Oba) uses a static permittivity of 38 to 46 by axis.", "Each charge's spin was chosen in PBEsol, at a k-point that splits degenerate levels, so a higher one may be the true one. Only the nearest neighbours are listed, so longer bonds may be left out.", "The remaining notes are on the crystal's structure and ground state.", "The gap in r²SCAN is typically 20 to 30% too narrow, by our tests."], "caution": "Some of these results are doubtful; see the notes after them.", "values": {"host_band_gap_eV": 1.78, "stable_charges": [3, 1, 0, -1], "transition_levels": [{"charges": "+3/+1", "above_valence_band_eV": 0.23, "below_conduction_band_eV": 1.55}, {"charges": "+1/0", "above_valence_band_eV": 0.27, "below_conduction_band_eV": 1.51}, {"charges": "0/-1", "above_valence_band_eV": 0.54, "below_conduction_band_eV": 1.24}]}, "structure": {"origin_choice": 2, "cell": {"a": 4.418, "c": 9.142}, "sites": [["Mg", "4a", 0, 0.75, 0.125], ["Hf", "4b", 0, 0.25, 0.375], ["N", "8e", 0, 0.25, 0.1353]], "relaxed_in": "r²SCAN", "starting_structure": "a calculated one from the Open Quantum Materials Database"}, "ground_state": {"method": "r²SCAN", "program": "our DFT code", "energy_above_hull_meV_per_atom": 0, "magnetic_order": "none"}, "notes_on_the_results": {"notes": ["VASP then ran HSE06 on six of the defect's structures and on the perfect cell, with the atoms held. Those are the states that were stable in r²SCAN or might become so, and the hybrid hasn't tested any other charge. The valence-band top is the perfect cell's highest level, moved by r²SCAN's step from its k-point to the true top, and the gap of 1.8 eV is HSE06's by our DFT code. These values leave out spin–orbit coupling, which narrows the ground state's gap by 0.06 eV.", "As the Fermi level rises through the gap, the defect's charge goes from +3 to +1, then 0, then −1. (+3/+1) lies 0.23 eV above the valence-band top and 1.55 eV below the conduction-band bottom. It takes more than one electron at once (negative U), and there the charge +2 lies 0.46 eV higher. (+1/0) lies 0.27 eV above the valence-band top and 1.51 eV below the conduction-band bottom. (0/−1) lies 0.54 eV above the valence-band top and 1.24 eV below the conduction-band bottom.", "Counting from the valence-band top, the study from r²SCAN's energies, in the same gap, has (+3/0) at 0.14 eV; (0/−1) at 0.66 eV.", "At a charge of −1, it has 3 Hf at 2.16 to 2.19 Å and 3 Mg at 2.22 to 2.35 Å, where N had 3 Hf at 2.20 Å and 3 Mg at 2.21 to 2.38 Å. At a charge of 0, with one unpaired electron and 40% of the atoms' spin on one C, it has 3 Hf at 2.18 to 2.25 Å and 3 Mg at 2.23 to 2.45 Å, where N had 3 Hf at 2.20 Å and 3 Mg at 2.21 to 2.38 Å. At a charge of +1, with two unpaired electrons and 39% of the atoms' spin on one C, it has 3 Mg at 2.25 to 2.41 Å and 3 Hf at 2.28 Å, where N had 3 Hf at 2.20 Å and 3 Mg at 2.21 to 2.38 Å. At a charge of +3, it has 1 N at 1.36 Å and 2 Hf at 2.13 to 2.16 Å, where N had 3 Hf at 2.20 Å and 3 Mg at 2.21 to 2.38 Å (of which 3 Mg are now 2.42 to 3.14 Å away and 1 Hf is now 3.03 Å away), and lies 0.8 Å off the site, and one N atom has moved 0.9 Å towards the defect's site.", "That near the valence-band top, and at so high a charge, (+3/+1) may not lie in the gap at all, given the error of the correction for the cell's size."]}, "run_times": {"this_property": ["Our DFT code, r²SCAN single point (8 atoms, 5×5×5 k-mesh): 7 s on 4 vCPUs (AMD EPYC).", "Our DFT code, HSE06 single point (8 atoms, 6×6×6 k-mesh): 21 s on 16 vCPUs (AMD EPYC).", "Our DFT code, r²SCAN single point with band energies (8 atoms, 245 k-points, bands at 4 k-points): 7 s on 4 vCPUs (AMD EPYC).", "Our DFT code, r²SCAN DFPT Γ-point phonons, permittivity and Born charges with their ground state (8 atoms, 245 k-points, further k-points of its own for the field's response): 14 s on 16 vCPUs (AMD EPYC).", "pydefect, finite-size charge corrections, 26 runs: 2 to 4 s each on 4 vCPUs, summing to 57 s.", "Its runs, timed or not, include those on the perfect crystal, and the semilocal search for the defect's structures."]}}